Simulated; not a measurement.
{"formula": "CsBa2SnS4", "space_group": "Cmcm", "property": "relaxed structure and formation energy", "method": {"name": "r²SCAN+rVV10", "program": "dft"}, "notes": ["A learned potential took the relaxation's first steps, and DFT finished it. No distortion of lower symmetry was looked for, except any that an order of spins or orbitals brings, so the crystal may be unstable against one.", "The values with spin–orbit coupling rest on a further run, with no atom moved. All the others leave it out.", "The hull is built from a list of measured and predicted phases of these elements, in the same method. Most of those were relaxed by a learned potential and then loosely by DFT, which in a few left the potential's cell as it was.", "The states at the Fermi level are averaged over about 0.1 eV.", "A label such as S1 counts that element's sites, in the structure's order.", "The formation energy is relative to bcc Cs, bcc Ba, grey Sn and orthorhombic S₈.", "Our list of phases has no other structure of this formula, so none was compared."], "structure": {"cell": {"a": 4.692, "b": 15.336, "c": 15.051}, "sites": [["Cs", "4c", 0, 0.1091, 0.25], ["Ba", "8f", 0, 0.3723, 0.042], ["Sn", "4c", 0, 0.8479, 0.25], ["S", "4a", 0, 0, 0], ["S", "4c", 0, 0.4159, 0.25], ["S", "8f", 0, 0.2524, 0.6232]], "relaxed_in": "r²SCAN+rVV10", "before_relaxation": {"source": "a calculated one from the Alexandria database", "space_group": "Cmcm", "cell": {"a": 4.721, "b": 15.672, "c": 15.342}, "sites": [["Cs", "4c", 0, 0.1086, 0.25], ["Ba", "8f", 0, 0.3728, 0.0423], ["Sn", "4c", 0, 0.8443, 0.25], ["S", "4a", 0, 0, 0], ["S", "4c", 0, 0.4142, 0.25], ["S", "8f", 0, 0.2525, 0.6221]]}}, "values": {"formation_energy_eV_per_atom": -1.667, "energy_above_hull_meV_per_atom": 69, "cohesive_energy_eV_per_atom": 4.29, "band_gap_eV": 0.0, "states_at_fermi_level_per_eV_per_atom": 0.05, "unenhanced_sommerfeld_coefficient_mJ_per_K2_per_mol_of_atoms": 0.12, "density_g_per_cm3": 4.01, "volume_Å3_per_atom": 33.84, "magnetic_order": "none", "formation_energy_with_spin_orbit_eV_per_atom": -1.666, "band_gap_with_spin_orbit_eV": 0.0, "states_at_fermi_level_with_spin_orbit_per_eV_per_atom": 0.05, "dimensions_of_bonding": 3, "is_polar": false, "nearest_neighbours_Å": {"Sn–S": 2.45, "Ba–S": 3.09, "Cs–S": 3.7}, "neighbours": {"Cs": "8 S (4 at 3.70, 2 at 3.78 and 2 at 4.12 Å) and 1 Sn at 4.01 Å [1 more S at 4.71 Å]", "Ba": "6 S at 3.09 to 3.26 Å [BaS₆ octahedron, angles 76 to 102°]", "Sn": "4 S (2 at 2.45 and 2 at 2.57 Å) [SnS₄, with angles of 102, 105 and 132°]", "S1": "4 Ba at 3.12 Å and 2 Cs at 4.12 Å", "S2": "2 Sn at 2.57 Å (132° apart), 2 Ba at 3.20 Å and 2 Cs at 3.78 Å", "S3": "1 Sn at 2.45 Å, 3 Ba (1 at 3.09 and 2 at 3.26 Å) and 2 Cs at 3.70 Å"}, "shortest_distances_of_other_pairs_Å": {"Ba–Sn": 3.93}, "lowest_mixture_of_other_formulas": [{"formula": "Ba7Sn3S13", "space_group": "Pnma", "share_of_atoms": 0.319, "formation_energy_eV_per_atom": -1.775, "structure_is_from": "the Materials Project"}, {"formula": "Cs3SnS3", "space_group": "C2/c", "share_of_atoms": 0.292, "formation_energy_eV_per_atom": -1.268, "structure_is_by_analogy": true}, {"formula": "BaS", "space_group": "Fm-3m", "share_of_atoms": 0.222, "formation_energy_eV_per_atom": -2.448, "structure_is_from": "the Materials Project"}, {"formula": "BaSnS2", "space_group": "P2_1/c", "share_of_atoms": 0.167, "formation_energy_eV_per_atom": -1.53, "structure_is_from": "the Materials Project"}], "energy_above_that_mixture_meV_per_atom": 69}, "notes_on_the_results": {"notes": ["Through its 6 S, Ba shares edges with 5 Ba and 2 Sn, and corners with 3 Ba (Ba–S–Ba 156 to 180°) and 1 Sn. Through its 4 S, Sn shares edges with 4 Ba, and corners with 2 Ba and 2 Sn (Sn–S–Sn 132°). That count leaves out Cs.", "No moments survive from a start with parallel spins."], "on_the_method": {"known_error": "On compounds with a large volume per atom in our tests, it missed measured formation enthalpies by 0.06 eV per atom and volumes by 1.7% on average. Its competing phases and elements may have used any of our builds. Put on one zero, their energies agreed within 0.13 meV per atom in nine of ten, but about one magnetic run in fifty ended in another state."}}, "run_times": {"relaxation_and_ground_state": ["The learned potential PET-MAD, first guess at the structure, which DFT may not use (16 atoms): 13 s on 4 vCPUs (AMD EPYC).", "r²SCAN+rVV10 single point (16 atoms, 24 k-points, spin-polarised): 32 s on 4 vCPUs (Intel Xeon).", "r²SCAN+rVV10 single point, 3 runs (16 atoms): from 7 s (80 k-points, light settings) to 17 s (192 k-points) on 16 vCPUs (Intel Xeon), summing to 36 s.", "r²SCAN+rVV10 relaxation (16 atoms, 80 k-points, 7 steps): 13 s on 16 vCPUs (AMD EPYC).", "r²SCAN+rVV10 single point with band energies (16 atoms, 80 k-points, bands at 118 k-points): 37 s on 16 vCPUs (Intel Xeon).", "r²SCAN+rVV10 single point with density of states (16 atoms, 48 k-points, 384-point k-mesh for the density of states): 24 s on 16 vCPUs (Intel Xeon).", "r²SCAN+rVV10+SOC single point with density of states (16 atoms, 48 k-points, 384-point k-mesh for the density of states): 83 s on 16 vCPUs (Intel Xeon).", "Together these used 54 vCPU-minutes."]}}